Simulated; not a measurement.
{"formula": "Li2MgPuSe4", "space_group": "P2/m", "property": "effective masses", "method": {"name": "r²SCAN without spin–orbit coupling or phonons, as the bare bands' conductivity masses, averaged over each edge's carriers at 300 K", "program": "The DFT code and BoltzTraP2 26.3.1", "known_error": "We have no test on magnets or on bands as narrow as its electrons', whose masses depend strongly on the functional, and whose real carriers often hop as small polarons."}, "notes": ["A carrier's mass is the harmonic mean over directions.", "The distance to the next band is the least at one k-point, among the states within 0.1 eV of the edge.", "The moments are held in their order, which a real crystal may have lost at 300 K. Another order, even of nearly the same energy, can halve or double a heavy mass.", "In reality an actinide's 5f bands are much changed by spin–orbit coupling and by correlation, which are left out, so the figures for any edge that is made of them are only a rough guide.", "The remaining notes are on the crystal's structure and ground state.", "A partly filled 5f shell has several states in r²SCAN, and a calculation can end in one that is up to 0.1 eV per atom above the lowest, with another gap and another ranking of the magnetic orders.", "r²SCAN puts the filled 5f levels of plutonium too high and the empty ones too low, so the real gap may be much wider than r²SCAN's.", "r²SCAN can choose the wrong magnetic order, or give one to a crystal that really has none."], "caution": "Some of these results are doubtful; see the notes after them.", "values": {"electron_mass_mₑ": 10, "electron_masses_by_direction_mₑ": {"at 2° from [10−1]": 4.9, "along b": 19, "at 2° from [101]": 23}, "electron_density_of_states_mass_mₑ": 12, "effective_density_of_conduction_states_at_300_K_per_cm3": 1.1e+21, "distance_to_the_next_conduction_band_of_its_spin_eV": 0.0, "hole_mass_mₑ": 1.5, "hole_masses_by_direction_mₑ": {"at 11° from [101]": 0.74, "at 11° from [10−1]": 1.7, "along b": 8.6}, "hole_density_of_states_mass_mₑ": 2.1, "effective_density_of_valence_states_at_300_K_per_cm3": 7.5e+19, "distance_to_the_next_valence_band_of_its_spin_eV": 0.01}, "structure": {"cell": {"a": 6.788, "b": 4.038, "c": 6.818, "beta": 109.07}, "sites": [["Li", "1a", 0, 0, 0], ["Li", "1e", 0.5, 0.5, 0], ["Mg", "1f", 0, 0.5, 0.5], ["Pu", "1g", 0.5, 0, 0.5], ["Se", "2m", 0.2419, 0, 0.7426], ["Se", "2n", 0.2472, 0.5, 0.2488]], "relaxed_in": "r²SCAN", "starting_structure": "a calculated one from the Alexandria database"}, "ground_state": {"method": "r²SCAN", "program": "dft", "energy_above_hull_meV_per_atom": 24, "magnetic_order": "antiferromagnetic"}, "notes_on_the_results": {"notes": ["The gap of these bands, 0.70 eV, is well under HSE06's, 1.17, so their edges may be other states than the real ones, or have other shapes.", "The magnetic cell is twice as large as the crystal's primitive cell. That folds the bands, so the next band can be the same one, brought from another wavevector.", "The remaining notes are on the crystal's structure and ground state.", "The ground state's moments on plutonium are the spins alone, without the orbital moments that spin–orbit coupling brings. The real moments on plutonium, and their order, may be quite different, or they may vanish."]}, "run_times": {"this_property": ["r²SCAN single point with band energies, 7 runs (16 atoms, 120 k-points, spin-polarised): from 39 s (bands at 50 k-points) to 2.5 min (bands at 320 k-points) on 16 vCPUs, summing to 11 min.", "BoltzTraP2, band interpolation and Boltzmann transport (16 atoms, 16 bands, 784 irreducible k-points): 25 s on 4 vCPUs (AMD EPYC).", "Together these used 2.9 vCPU-hours."]}}